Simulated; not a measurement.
{"material": "amorphous Hf₅₉Zr₄₁ oxynitride with 27% N", "nominal_atomic_percent": {"Hf": 21.36, "N": 17.22, "O": 46.57, "Zr": 14.84}, "how_its_cells_were_made": "The learned potential PET-MAD-S 1.6 cooled 6 melts of about 102 atoms (starting temperature 4100 to 4500 K) at 90 to 300 K/ps, with its pressure corrected to DFT's, to 45% of their starting temperature, and then to 300 K in a few ps. VASP, in r²SCAN+rVV10 without spin, then relaxed each glass's atoms and volume at 0 K. Springs kept the hot anions from pairing. So fast a quench leaves more disorder than a real glass has, and the composition may really crystallise or unmix.", "cell": "Number 5 of 6. One cell's values scatter about the glass's.", "atoms_in_the_cell": {"Hf": 22, "N": 18, "O": 49, "Zr": 16}, "structure": {"method": "A learned potential's quench, last relaxed in r²SCAN+rVV10 by our DFT code.", "cubic_cell_side_angstrom": 10.941, "positions_angstrom": {"Hf": [[6.39, 7.64, 7.0], [4.14, 5.05, 6.79], [5.99, 1.62, 8.12], [3.4, 9.83, 5.51], [9.64, 6.71, 7.96], [4.65, 10.11, 2.48], [2.9, 2.12, 8.47], [0.15, 1.03, 10.28], [5.17, 7.15, 3.76], [10.54, 8.7, 10.65], [8.37, 5.77, 10.77], [2.05, 6.91, 8.08], [2.0, 6.92, 4.33], [8.27, 0.43, 1.9], [10.86, 3.55, 7.83], [10.5, 6.22, 2.46], [3.45, 10.23, 10.39], [8.46, 2.19, 5.49], [7.01, 3.54, 2.45], [1.03, 1.73, 5.33], [1.78, 4.22, 0.13], [3.4, 7.45, 1.23]], "N": [[3.26, 5.48, 8.66], [1.9, 0.32, 9.24], [4.52, 0.83, 9.31], [8.93, 4.74, 8.9], [3.57, 8.52, 3.9], [9.41, 1.5, 0.64], [10.27, 2.73, 5.99], [6.29, 3.18, 9.55], [9.1, 7.54, 9.77], [5.38, 8.02, 1.86], [10.04, 2.09, 8.93], [10.2, 10.24, 9.4], [8.06, 6.37, 6.67], [4.08, 8.28, 10.27], [4.57, 2.97, 7.3], [10.19, 8.58, 7.22], [10.87, 4.94, 0.89], [4.65, 0.06, 4.34]], "O": [[6.44, 6.23, 10.62], [1.35, 3.26, 9.33], [2.93, 0.77, 6.34], [5.56, 2.69, 3.6], [8.0, 9.55, 0.78], [6.69, 8.51, 8.82], [3.72, 0.99, 1.48], [1.65, 0.01, 3.68], [2.5, 3.6, 1.92], [0.29, 10.85, 6.12], [7.52, 0.47, 9.11], [9.37, 7.36, 4.06], [3.27, 5.66, 0.36], [0.7, 5.56, 3.93], [2.87, 9.5, 1.4], [6.98, 7.93, 4.33], [6.26, 1.15, 6.08], [6.78, 1.67, 1.25], [5.24, 6.49, 5.76], [6.8, 10.2, 3.04], [9.08, 4.67, 3.2], [2.75, 2.34, 4.08], [0.89, 2.35, 0.77], [0.53, 10.44, 0.89], [9.55, 10.01, 3.13], [2.56, 6.33, 6.17], [7.52, 4.04, 5.45], [8.23, 3.89, 0.75], [5.77, 5.67, 8.07], [7.74, 9.2, 6.57], [0.74, 8.53, 4.55], [8.36, 6.63, 1.67], [10.27, 8.15, 1.67], [3.57, 6.04, 3.09], [1.14, 8.14, 9.54], [0.23, 2.25, 3.37], [0.42, 5.7, 7.84], [3.61, 3.17, 10.27], [2.43, 8.85, 7.2], [7.84, 2.5, 7.48], [5.17, 9.22, 6.3], [8.39, 2.13, 3.23], [4.03, 4.16, 5.02], [1.7, 2.9, 6.89], [8.57, 0.16, 5.28], [6.31, 5.36, 3.34], [5.3, 3.86, 1.25], [1.53, 7.39, 2.19], [5.34, 10.39, 0.44]], "Zr": [[7.99, 5.86, 4.56], [4.88, 4.93, 9.98], [0.9, 9.39, 2.57], [8.21, 8.44, 2.55], [9.88, 9.39, 5.36], [10.08, 3.13, 1.89], [6.57, 10.33, 5.12], [6.05, 8.48, 10.82], [8.39, 9.69, 8.53], [4.43, 2.05, 5.32], [1.95, 1.59, 2.36], [0.84, 9.95, 7.91], [5.11, 1.9, 0.15], [8.36, 2.46, 9.94], [7.37, 4.47, 7.57], [4.06, 4.05, 3.01]]}}, "density": {"method": "The volume that VASP's r²SCAN+rVV10 gave after the learned potential's quench.", "known_error": "It was 4% from the measured density (root mean square) in 45 oxide glasses and dense films.", "g_per_cm3": 8.14}, "thermal_conductivity": {"method": "Calculated by the harmonic theory of Allen and Feldman, in r²SCAN+rVV10 without spin, by our plane-wave PAW DFT code. That relaxed the cell's atoms again at its volume, to 0.003 eV/Å, and found its force constants by perturbation theory, at 500 eV and Γ. They were interpolated to 4×4×4 wavevectors, with the long-ranged forces of the Born charges. A mode's diffusivity sums its couplings to the others by the heat flux, and we gave that sum's delta function a Gaussian's standard deviation of 1.1 meV, which is four spacings of the lower half of the modes. The modes have Bose–Einstein statistics, and the structure is frozen at every temperature. Anharmonicity, the long free paths of sound waves, any electrons' heat and a film's interfaces are left out.", "known_error": "It usually reads low, and it failed its check on films. For about 55 bulk oxide glasses at room temperature, it gave a median 0.8 of the measured value, and 0.65 to 1.1 for eight in ten. About a quarter of those were measured as diffusivities, which we multiplied by our own heat capacities. For 19 oxide and nitride films the median was 0.8 too, but that range was 0.5 to 1.6, and it predicted the changes between one laboratory's films no better than assuming none. In–Zn and In–Ga–Zn oxides read 0.45 to 0.75, and no oxide of Hf or Zr could be checked. Other temperatures are nearly unchecked, and the cold values can be much lower still, as Si₃N₄'s was at 100 K.", "cautions": ["Some of these results are doubtful; see the notes after them."], "at_300_k_w_per_m_k": 0.878, "along_x_y_and_z_at_300_k_w_per_m_k": [0.9, 0.879, 0.855], "by_temperature_w_per_m_k": {"100 K": 0.423, "150 K": 0.593, "200 K": 0.72, "250 K": 0.812, "300 K": 0.878, "400 K": 0.96, "500 K": 1.01, "600 K": 1.03}, "notes_on_the_results": {"cautions": ["In this cell, some interpolated modes away from Γ are imaginary, and are left out."]}}, "dielectric_response": {"method": "Perturbation theory in r²SCAN+rVV10 by our DFT code, on a shifted 2×2×2 mesh, with the ions' part from the harmonic modes at Γ. One soft mode can dominate that part in a cell.", "known_error": "These weren't themselves checked against measurements. In 356 oxide cells both constants were a median 2% above those of a method in VASP, whose static constant erred by about 25% against measured oxides. That one was 1.6 to 1.8 times too high for five of nine films with much La or Zr, and only 0.4 to 0.6 of the four highest measured constants, those of Nb₂O₅, SrTa₂O₆, LaLuO₃ and a bismuth borate.", "electronic_dielectric_constant": 5.56, "static_dielectric_constant": 27.4, "mean_born_charges_e": {"Hf": 5.0, "N": -3.3, "O": -2.69, "Zr": 5.09}}, "notes_on_the_results": {"remarks": ["3 of the 6 melts showed Bragg peaks at first, and ended amorphous only when cooled again, faster."]}, "run_times": ["r²SCAN+rVV10 relaxation, perturbation theory with a field and Allen–Feldman sums in our DFT code (105 atoms): 840 s on 16 vCPUs (AMD EPYC)."]}